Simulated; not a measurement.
{"material": "V on AlGaAs₂(001)", "family": "semiconductors under one contact", "design": {"semiconductor": "AlGaAs2", "face": "(001)", "contact": "V"}, "name": "V on AlGaAs₂(001)", "semiconductor": "AlGaAs2", "semiconductor_face": "(001)", "contact": "V", "contact_structure": "bcc", "contact_space_group": "Im-3m", "spin": "none, so any magnetic order is left out", "terminating_element": null, "segregated_element": null, "method": "Periodic cells of alternating semiconductor and contact, each with two interfaces and its own orientation of the contact, which takes the strain. The learned potential PET-MAD chose each cell's endings and arrangement. Our DFT code then relaxed all but the semiconductor's middle in r²SCAN (PAW, 480 eV). A barrier joins r²SCAN's Fermi level to the bulk's HSE06 band edges through the electrostatic potential in that middle, with spin–orbit coupling in the valence edge. It and the interface energy are means of the cell's two interfaces. The interface energy is against the bulk semiconductor and the strained contact, whose strain energy is the learned potential's, at the chemical potentials given, which are in the middle of any range that is left free, and against the pure element for any added atoms. That with no reservoir has each cell at the potentials that favour it least, of those that the two crystals allow with the difference between the two mixed elements held as given. A relaxation has settled once its forces are under 0.12 eV/Å and the next step promises under 0.03 eV, or once they are under 0.35 eV/Å and two steps have gained under 0.03 eV.", "check_against_measurements": {"summary": "The calculated electron barriers were compared with 84 published values, for cleanly laid metals and a few silicides on 16 semiconductors, and their difference between two semiconductors under one contact was 0.42 eV off (root mean square), or 0.38 eV without two partly finished cases. Diamond, SiC, GaN and ZnO were then set aside, as their barriers had been 0.6 to 1.2 eV off in separate checks of changing the contact, and on the other eleven it was 0.30 eV off, against 0.58 eV for predicting none, with barriers that were 0.16 eV too low on average, and nearly 0.4 eV on ZnS, ZnTe and CdTe. The difference between two contacts on one III–V crystal was worse than predicting none, and so was that between two nitrides or other such compounds on Si or Ge. On Ge, counting a later comparison, six of the seven contacts that were calculated under 0.35 eV measure 0.49 to 0.60. The ordered alloys, InAs, GaSb, AlSb, AlP, BP, BAs, BeTe, CdSe, the polar faces of CdS, compound contacts on any of these but Si and Ge, hole barriers, interface energies and the effect of changing the face are unchecked.", "properties": {"electron barrier": {"bar": "missed, with an error in a change of 0.42 eV, against a bar of 0.40 and 1.50 for predicting no change, once two partly finished cases are counted", "least_change_taken_as_resolved": "0.45 eV"}}, "failed": {"a barrier's change between two contacts on one III–V crystal": "an error in a change of 0.22 eV, against a bar of 0.40 and 0.17 for predicting no change", "a barrier's change between two nitrides or other such compounds on Si or Ge": "an error in a change of 0.36 eV, against a bar of 0.40 and 0.26 for predicting no change"}}, "notes": ["arsenic's chemical potential is against its layers as r²SCAN relaxed them, which lie much further apart than in grey arsenic", "every interface is clean and at 0 K; the search lets the outer 3 to 4 Å of each crystal mix, which for a reactive metal can take up most or all of the contact, as that may be only 11 Å thick", "the search is short and can miss the lowest arrangement, and the barriers have no image lowering or band bending", "the k-mesh is shifted to leave out the zone's centre, so states at a band's very edge aren't sampled; a negative barrier means that the Fermi level lies in the band, and its size is rough", "VASP supplied the band edges' small steps from the k-mesh to the true extrema, and the spin–orbit shift", "the two mixed elements' chemical potentials differ as the energies of formation of AlAs and GaAs do, or as nearly as the contact allows", "AlGaAs₂ is an ordered crystal, which stands for the alloy with equal parts", "a parent compound's calculated gap is 0.2 to 0.4 eV too narrow, so this crystal's is probably narrower than the real alloy's"], "caution": "Some of these results are doubtful; see the notes after them.", "electron_barrier_eV": 1.06, "hole_barrier_eV": 0.68, "hse06_band_gap_eV": 1.74, "interface_energy_J_per_m2": 0.44, "interface_energy_with_no_reservoir_J_per_m2": 0.72, "values_are": "means over the cells", "cells_without_a_result": 0, "barrier_standard_error_eV": 0.08, "barrier_standard_error_is": "from these cells' scatter", "chemical_potentials_against_the_elements_eV": {"Al": -0.79, "Ga": -0.45, "As": -0.45, "V": 0.0}, "cells": [{"contact_face": "(211)", "contact_strains_percent": [3.6, -4.8], "area_angstrom2": 64.5, "formula": "Al16As37Ga16V59", "electron_barrier_eV": 0.88, "hole_barrier_eV": 0.86, "interface_energy_J_per_m2": 0.38, "rough_electron_barriers_at_the_semiconductors_upper_and_lower_faces_from_the_field_in_its_middle_eV": [0.74, 1.01], "k_mesh": [4, 4, 1], "largest_force_eV_per_angstrom": 0.079, "relaxation_settled": true, "thickest_mixed_layer_angstrom": 0.6, "contact_atoms": 59, "contact_atoms_over_3.6_angstrom_from_the_semiconductors": 32, "structure_from_the_learned_potential": {"lattice_angstrom": [[8.029, 0.0, 0.0], [0.0, 8.029, 0.0], [-0.785, -2.002, 35.447]], "species": ["V", "V", "V", "V", "V", "V", "V", "V", "V", "V", "V", "V", "V", "V", "V", "V", "V", "V", "V", "As", "As", "As", "As", "As", "Al", "Al", "Al", "Al", "As", "As", "As", "As", "Ga", "Ga", "Ga", "Ga", "As", "As", "As", "As", "Al", "Al", "Al", "Al", "As", "As", "As", "As", "Ga", "Ga", "Ga", "Ga", "As", "As", "As", "As", "Al", "Al", "Al", "Al", "As", "As", "As", "As", "Ga", "Ga", "Ga", "Ga", "As", "As", "As", "As", "Al", "Al", "Al", "Al", "As", "As", "As", "As", "Ga", "Ga", "Ga", "Ga", "As", "As", "V", "V", "V", "V", "As", "As", "V", "V", "V", "V", "V", "V", "V", "V", "V", "V", "V", "V", "V", "V", "V", "V", "V", "V", "V", "V", "V", "V", "V", "V", "V", "V", "V", "V", "V", "V", "V", "V", "V", "V", "V", "V"], "cartesian_positions_angstrom": [[6.099, 1.982, -15.279], [6.1, 6.047, -15.279], [0.746, 2.008, -15.256], [0.747, 6.02, -15.254], [3.404, 1.98, -15.241], [3.405, 6.048, -15.243], [5.259, 0.002, -14.121], [7.91, 0.004, -14.113], [7.859, 4.017, -14.106], [2.509, 4.018, -14.1], [5.189, 4.016, -14.094], [2.505, 0.003, -13.987], [4.389, 1.902, -12.774], [4.392, 6.141, -12.775], [7.009, 6.054, -12.742], [7.007, 1.984, -12.742], [1.716, 5.96, -12.664], [1.718, 2.084, -12.664], [5.915, 4.022, -11.887], [3.436, 4.023, -11.787], [0.494, 0.009, -11.742], [0.322, 4.02, -11.647], [5.818, 0.004, -11.602], [3.074, 0.006, -11.501], [2.014, 5.933, -9.997], [2.01, 2.109, -9.999], [6.027, 2.367, -9.93], [6.029, 5.674, -9.928], [4.012, 6.01, -8.526], [4.01, 2.033, -8.526], [0.01, 1.992, -8.522], [0.012, 6.043, -8.522], [4.002, 8.036, -7.12], [0.016, 4.018, -7.102], [4.015, 4.02, -7.073], [-0.002, 0.003, -7.085], [6.009, 0.001, -5.677], [6.035, 4.015, -5.67], [2.009, 0.001, -5.669], [2.009, 4.015, -5.659], [6.022, 6.022, -4.256], [6.022, 2.007, -4.256], [2.007, 6.022, -4.256], [2.007, 2.007, -4.256], [0.0, 6.022, -2.844], [0.0, 2.007, -2.844], [4.015, 6.022, -2.844], [4.015, 2.007, -2.844], [0.0, 0.0, -1.422], [0.0, 4.015, -1.422], [4.015, 0.0, -1.422], [4.015, 4.015, -1.422], [6.022, 0.0, 0.0], [6.022, 4.015, 0.0], [2.007, 0.0, 0.0], [2.007, 4.015, 0.0], [6.022, 6.022, 1.411], [6.022, 2.007, 1.411], [2.007, 6.022, 1.411], [2.007, 2.007, 1.411], [0.0, 6.022, 2.822], [0.0, 2.007, 2.822], [4.015, 6.022, 2.822], [4.015, 2.007, 2.822], [0.0, 0.0, 4.245], [0.0, 4.015, 4.245], [4.015, 0.0, 4.245], [4.015, 4.015, 4.245], [6.018, -0.004, 5.676], [6.018, 4.011, 5.676], [2.012, -0.005, 5.674], [2.012, 4.01, 5.674], [2.014, 2.003, 7.082], [2.014, 6.017, 7.082], [6.009, 6.019, 7.09], [6.009, 2.004, 7.09], [8.032, 6.009, 8.484], [8.032, 1.997, 8.484], [4.006, 1.989, 8.525], [4.006, 6.004, 8.525], [7.246, 8.018, 9.759], [7.242, 4.003, 9.764], [4.786, 8.013, 9.843], [4.78, 3.998, 9.845], [1.916, 8.011, 10.461], [1.92, 3.996, 10.461], [0.638, 6.003, 11.233], [0.638, 1.989, 11.232], [3.464, 1.984, 11.273], [3.464, 6.013, 11.274], [6.114, 1.99, 11.743], [6.113, 6.009, 11.743], [7.801, 8.015, 12.501], [7.801, 4.0, 12.502], [5.04, 3.998, 12.714], [5.04, 8.015, 12.72], [2.492, 3.999, 12.777], [2.488, 8.015, 12.778], [1.586, 1.993, 13.862], [1.585, 6.008, 13.862], [4.275, 6.008, 13.922], [4.275, 1.995, 13.925], [7.031, 1.994, 14.002], [7.031, 6.008, 14.001], [3.438, 8.019, 15.166], [3.438, 4.001, 15.164], [0.753, 8.018, 15.13], [0.754, 4.0, 15.129], [6.107, 8.018, 15.158], [6.107, 4.001, 15.157], [2.536, 6.013, 16.41], [2.541, 1.999, 16.414], [7.928, 6.013, 16.428], [7.927, 1.999, 16.432], [5.24, 6.013, 16.414], [5.239, 1.999, 16.423], [1.695, 4.009, 17.675], [1.695, 8.026, 17.675], [7.047, 4.014, 17.653], [7.047, 8.021, 17.652], [4.361, 4.008, 17.671], [4.361, 8.027, 17.671], [0.807, 2.008, 18.916], [0.82, 6.022, 18.92], [6.172, 2.008, 18.904], [6.181, 6.022, 18.896], [3.494, 2.007, 18.946], [3.483, 6.022, 18.89]]}, "structure_relaxed_in_r2scan": {"lattice_angstrom": [[8.029, 0.0, 0.0], [0.0, 8.029, 0.0], [-0.733, -2.014, 35.385]], "species": ["V", "V", "V", "V", "V", "V", "V", "V", "V", "V", "V", "V", "V", "V", "V", "V", "V", "V", "V", "As", "As", "As", "As", "As", "Al", "Al", "Al", "Al", "As", "As", "As", "As", "Ga", "Ga", "Ga", "Ga", "As", "As", "As", "As", "Al", "Al", "Al", "Al", "As", "As", "As", "As", "Ga", "Ga", "Ga", "Ga", "As", "As", "As", "As", "Al", "Al", "Al", "Al", "As", "As", "As", "As", "Ga", "Ga", "Ga", "Ga", "As", "As", "As", "As", "Al", "Al", "Al", "Al", "As", "As", "As", "As", "Ga", "Ga", "Ga", "Ga", "As", "As", "V", "V", "V", "V", "As", "As", "V", "V", "V", "V", "V", "V", "V", "V", "V", "V", "V", "V", "V", "V", "V", "V", "V", "V", "V", "V", "V", "V", "V", "V", "V", "V", "V", "V", "V", "V", "V", "V", "V", "V", "V", "V"], "cartesian_positions_angstrom": [[6.137, 1.998, -15.265], [6.137, 6.036, -15.266], [0.792, 2.011, -15.263], [0.792, 6.022, -15.262], [3.435, 1.958, -15.287], [3.436, 6.075, -15.285], [5.318, 0.002, -14.155], [7.95, 0.002, -14.149], [7.912, 4.017, -14.088], [2.592, 4.017, -14.162], [5.228, 4.017, -14.1], [2.56, 0.002, -13.998], [4.471, 1.903, -12.828], [4.472, 6.13, -12.828], [7.075, 6.042, -12.754], [7.075, 1.991, -12.754], [1.781, 5.949, -12.683], [1.781, 2.085, -12.684], [6.001, 4.017, -11.874], [3.535, 4.017, -11.858], [0.579, 0.002, -11.778], [0.376, 4.016, -11.616], [5.885, 0.002, -11.631], [3.195, 0.002, -11.511], [1.964, 5.953, -10.02], [1.964, 2.078, -10.02], [5.982, 2.472, -9.892], [5.983, 5.561, -9.892], [3.962, 6.015, -8.528], [3.962, 2.017, -8.528], [-0.024, 1.986, -8.523], [-0.024, 6.045, -8.523], [3.974, 8.03, -7.112], [0.003, 4.016, -7.104], [3.977, 4.016, -7.082], [-0.029, 0.001, -7.081], [5.986, 0.0, -5.678], [6.012, 4.015, -5.681], [1.984, 0.0, -5.667], [1.988, 4.015, -5.656], [6.022, 6.022, -4.256], [6.022, 2.007, -4.256], [2.007, 6.022, -4.256], [2.007, 2.007, -4.256], [0.0, 6.022, -2.844], [0.0, 2.007, -2.844], [4.015, 6.022, -2.844], [4.015, 2.007, -2.844], [0.0, 0.0, -1.422], [0.0, 4.015, -1.422], [4.015, 0.0, -1.422], [4.015, 4.015, -1.422], [6.022, 0.0, 0.0], [6.022, 4.015, 0.0], [2.007, 0.0, 0.0], [2.007, 4.015, 0.0], [6.022, 6.022, 1.411], [6.022, 2.007, 1.411], [2.007, 6.022, 1.411], [2.007, 2.007, 1.411], [0.0, 6.022, 2.822], [0.0, 2.007, 2.822], [4.015, 6.022, 2.822], [4.015, 2.007, 2.822], [0.0, 0.0, 4.245], [0.0, 4.015, 4.245], [4.015, 0.0, 4.245], [4.015, 4.015, 4.245], [6.014, -0.006, 5.666], [6.014, 4.011, 5.666], [2.01, -0.005, 5.68], [2.011, 4.011, 5.679], [2.006, 2.003, 7.101], [2.005, 6.017, 7.104], [5.988, 6.016, 7.088], [5.991, 2.002, 7.086], [8.01, 6.01, 8.473], [8.012, 2.001, 8.471], [4.0, 1.999, 8.531], [3.997, 6.012, 8.537], [7.238, 8.02, 9.75], [7.23, 4.004, 9.759], [4.796, 8.02, 9.835], [4.781, 4.004, 9.848], [1.892, 8.019, 10.524], [1.895, 4.003, 10.525], [0.58, 6.01, 11.246], [0.585, 1.997, 11.244], [3.521, 1.976, 11.334], [3.506, 6.032, 11.352], [6.096, 1.995, 11.788], [6.084, 6.013, 11.798], [7.786, 8.021, 12.506], [7.788, 4.0, 12.505], [4.999, 3.994, 12.735], [5.0, 8.027, 12.741], [2.47, 3.993, 12.82], [2.461, 8.028, 12.823], [1.589, 1.996, 13.916], [1.599, 6.009, 13.902], [4.273, 6.01, 13.941], [4.278, 1.995, 13.956], [6.992, 1.995, 14.045], [7.0, 6.01, 14.04], [3.44, 8.032, 15.167], [3.439, 3.988, 15.163], [0.736, 8.02, 15.116], [0.737, 3.999, 15.114], [6.104, 8.029, 15.194], [6.104, 3.991, 15.189], [2.554, 6.011, 16.371], [2.552, 1.997, 16.42], [7.927, 6.01, 16.396], [7.918, 1.997, 16.445], [5.266, 6.011, 16.386], [5.248, 1.996, 16.432], [1.75, 4.005, 17.605], [1.75, 8.02, 17.608], [7.106, 4.011, 17.622], [7.105, 8.015, 17.624], [4.414, 3.995, 17.647], [4.414, 8.032, 17.649], [0.878, 2.001, 18.873], [0.91, 6.015, 18.828], [6.261, 2.002, 18.868], [6.274, 6.016, 18.811], [3.582, 2.002, 18.901], [3.565, 6.015, 18.791]]}}, {"contact_face": "(110)", "contact_strains_percent": [1.0, -4.8], "area_angstrom2": 48.4, "formula": "Al12As28Ga12V51", "electron_barrier_eV": 1.24, "hole_barrier_eV": 0.5, "interface_energy_J_per_m2": 0.3, "k_mesh": [6, 4, 1], "largest_force_eV_per_angstrom": 0.084, "relaxation_settled": true, "thickest_mixed_layer_angstrom": 0.5, "contact_atoms": 51, "contact_atoms_over_3.6_angstrom_from_the_semiconductors": 25, "structure_from_the_learned_potential": {"lattice_angstrom": [[4.015, 4.015, 0.0], [-8.029, 4.015, 0.0], [-0.265, -1.85, 37.907]], "species": ["V", "V", "V", "V", "V", "V", "V", "V", "V", "As", "V", "V", "As", "V", "V", "V", "As", "Al", "Al", "Al", "As", "As", "As", "Ga", "Ga", "Ga", "As", "As", "As", "Al", "Al", "Al", "As", "As", "As", "Ga", "Ga", "Ga", "As", "As", "As", "Al", "Al", "Al", "As", "As", "As", "Ga", "Ga", "Ga", "As", "As", "As", "Al", "Al", "Al", "As", "As", "As", "Ga", "Ga", "Ga", "As", "V", "V", "V", "V", "V", "As", "As", "As", "V", "V", "V", "V", "V", "V", "V", "V", "V", "V", "V", "V", "V", "V", "V", "V", "V", "V", "V", "V", "V", "V", "V", "V", "V", "V", "V", "V", "V", "V", "V", "V"], "cartesian_positions_angstrom": [[1.645, 2.024, -14.69], [1.159, 4.576, -14.653], [-0.902, 2.531, -14.636], [-3.815, 5.546, -14.576], [3.679, 4.033, -14.588], [-5.867, 3.484, -14.549], [-3.367, 3.032, -14.502], [-1.353, 5.055, -14.489], [2.581, 2.937, -12.599], [0.134, 3.555, -12.543], [-1.858, 1.537, -12.486], [0.714, 1.038, -12.477], [-4.796, 4.503, -12.405], [-2.876, 6.567, -12.347], [-0.32, 6.052, -12.237], [-2.313, 4.037, -12.211], [3.342, 4.191, -10.698], [-2.064, 2.498, -9.977], [1.97, 2.092, -10.011], [-2.032, 5.397, -9.952], [-0.035, 5.994, -8.57], [-4.028, 5.911, -8.545], [-0.014, 2.162, -8.497], [-4.002, 8.038, -7.188], [-4.059, 3.973, -7.083], [0.043, 4.072, -7.021], [-6.055, 4.008, -5.671], [2.064, 4.024, -5.663], [-2.02, 4.012, -5.665], [-2.007, 6.022, -4.256], [2.007, 2.007, -4.256], [-2.007, 2.007, -4.256], [0.0, 6.022, -2.844], [-4.015, 6.022, -2.844], [0.0, 2.007, -2.844], [-4.015, 4.015, -1.422], [0.0, 0.0, -1.422], [0.0, 4.015, -1.422], [-6.022, 4.015, 0.0], [2.007, 4.015, 0.0], [-2.007, 4.015, 0.0], [-2.007, 6.022, 1.411], [2.007, 2.007, 1.411], [-2.007, 2.007, 1.411], [0.0, 6.022, 2.822], [-4.015, 6.022, 2.822], [0.0, 2.007, 2.822], [-4.015, 4.015, 4.245], [0.0, 0.0, 4.245], [0.0, 4.015, 4.245], [-6.025, 3.969, 5.677], [2.002, 3.992, 5.669], [-1.999, 4.073, 5.67], [-1.929, 2.045, 6.993], [1.966, 1.95, 7.064], [-2.003, 6.029, 7.196], [-3.844, 1.962, 8.44], [-4.144, 6.013, 8.54], [-0.019, 1.917, 8.543], [3.223, 3.985, 9.924], [-4.019, 3.924, 9.974], [0.418, 3.869, 9.994], [-1.773, 5.142, 10.58], [1.916, 3.714, 12.214], [-5.17, 2.742, 12.334], [-0.059, 1.74, 12.321], [-3.209, 4.648, 12.478], [-0.551, 4.183, 12.466], [-2.601, 2.172, 12.563], [-5.657, 5.243, 12.636], [-3.627, 7.211, 12.662], [-1.1, 0.681, 14.508], [0.906, 2.673, 14.539], [-2.128, 5.714, 14.572], [-4.145, 3.697, 14.593], [0.374, 5.162, 14.625], [-1.591, 3.209, 14.635], [-6.648, 4.216, 14.719], [-4.632, 6.207, 14.728], [1.887, 3.699, 16.747], [-3.63, 7.211, 16.811], [-0.134, 1.689, 16.758], [-0.614, 4.19, 16.786], [-5.128, 2.684, 16.765], [-5.639, 5.2, 16.814], [-2.63, 2.184, 16.744], [-3.117, 4.689, 16.776], [-1.132, 0.692, 18.961], [-6.642, 4.194, 18.954], [0.878, 2.695, 18.964], [0.383, 5.202, 18.95], [-4.124, 3.684, 18.97], [-4.632, 6.203, 18.951], [-1.624, 3.189, 18.952], [-2.114, 5.694, 18.974], [-0.127, 1.693, 21.141], [-5.625, 5.198, 21.125], [1.881, 3.705, 21.116], [-2.634, 2.197, 21.174], [-3.114, 4.689, 21.146], [-3.624, 7.198, 21.136], [-0.625, 4.198, 21.175], [-5.124, 2.681, 21.168]]}, "structure_relaxed_in_r2scan": {"lattice_angstrom": [[4.015, 4.015, 0.0], [-8.029, 4.015, 0.0], [-0.266, -1.859, 37.853]], "species": ["V", "V", "V", "V", "V", "V", "V", "V", "V", "As", "V", "V", "As", "V", "V", "V", "As", "Al", "Al", "Al", "As", "As", "As", "Ga", "Ga", "Ga", "As", "As", "As", "Al", "Al", "Al", "As", "As", "As", "Ga", "Ga", "Ga", "As", "As", "As", "Al", "Al", "Al", "As", "As", "As", "Ga", "Ga", "Ga", "As", "As", "As", "Al", "Al", "Al", "As", "As", "As", "Ga", "Ga", "Ga", "As", "V", "V", "V", "V", "V", "As", "As", "As", "V", "V", "V", "V", "V", "V", "V", "V", "V", "V", "V", "V", "V", "V", "V", "V", "V", "V", "V", "V", "V", "V", "V", "V", "V", "V", "V", "V", "V", "V", "V", "V"], "cartesian_positions_angstrom": [[1.638, 2.033, -14.69], [1.151, 4.581, -14.66], [-0.909, 2.526, -14.626], [-3.815, 5.563, -14.59], [3.665, 4.041, -14.634], [-5.871, 3.477, -14.568], [-3.368, 3.049, -14.518], [-1.351, 5.052, -14.501], [2.549, 2.912, -12.645], [0.12, 3.561, -12.502], [-1.849, 1.526, -12.483], [0.718, 1.027, -12.502], [-4.79, 4.492, -12.384], [-2.899, 6.564, -12.365], [-0.344, 6.051, -12.323], [-2.327, 4.035, -12.215], [3.328, 4.169, -10.726], [-2.068, 2.476, -9.977], [1.981, 2.102, -10.019], [-2.012, 5.414, -9.955], [-0.029, 5.989, -8.554], [-4.028, 5.913, -8.55], [-0.003, 2.152, -8.502], [-3.995, 8.035, -7.182], [-4.056, 3.966, -7.076], [0.049, 4.064, -7.014], [-6.053, 4.009, -5.672], [2.069, 4.025, -5.664], [-2.017, 4.012, -5.669], [-2.007, 6.022, -4.256], [2.007, 2.007, -4.256], [-2.007, 2.007, -4.256], [0.0, 6.022, -2.844], [-4.015, 6.022, -2.844], [0.0, 2.007, -2.844], [-4.015, 4.015, -1.422], [0.0, 0.0, -1.422], [0.0, 4.015, -1.422], [-6.022, 4.015, 0.0], [2.007, 4.015, 0.0], [-2.007, 4.015, 0.0], [-2.007, 6.022, 1.411], [2.007, 2.007, 1.411], [-2.007, 2.007, 1.411], [0.0, 6.022, 2.822], [-4.015, 6.022, 2.822], [0.0, 2.007, 2.822], [-4.015, 4.015, 4.245], [0.0, 0.0, 4.245], [0.0, 4.015, 4.245], [-6.026, 3.976, 5.667], [2.002, 3.995, 5.666], [-2.0, 4.068, 5.668], [-1.936, 2.04, 7.008], [1.959, 1.954, 7.064], [-2.008, 6.036, 7.179], [-3.869, 1.968, 8.457], [-4.137, 6.031, 8.541], [-0.017, 1.926, 8.554], [3.22, 3.996, 9.93], [-4.021, 3.943, 9.964], [0.414, 3.868, 10.02], [-1.782, 5.119, 10.576], [1.923, 3.715, 12.234], [-5.178, 2.756, 12.341], [-0.079, 1.712, 12.425], [-3.239, 4.621, 12.505], [-0.562, 4.198, 12.477], [-2.608, 2.166, 12.529], [-5.669, 5.247, 12.631], [-3.627, 7.198, 12.686], [-1.097, 0.676, 14.512], [0.902, 2.684, 14.563], [-2.112, 5.714, 14.604], [-4.146, 3.702, 14.605], [0.373, 5.167, 14.633], [-1.6, 3.206, 14.646], [-6.652, 4.23, 14.759], [-4.63, 6.202, 14.765], [1.882, 3.692, 16.732], [-3.626, 7.21, 16.806], [-0.13, 1.694, 16.754], [-0.618, 4.193, 16.782], [-5.123, 2.694, 16.76], [-5.639, 5.21, 16.806], [-2.631, 2.183, 16.752], [-3.109, 4.702, 16.752], [-1.138, 0.697, 18.946], [-6.641, 4.196, 18.928], [0.866, 2.697, 18.948], [0.377, 5.202, 18.926], [-4.118, 3.682, 18.963], [-4.631, 6.201, 18.947], [-1.623, 3.187, 18.934], [-2.104, 5.685, 18.954], [-0.147, 1.702, 21.114], [-5.631, 5.202, 21.099], [1.882, 3.696, 21.08], [-2.636, 2.189, 21.127], [-3.117, 4.685, 21.108], [-3.62, 7.193, 21.101], [-0.626, 4.196, 21.128], [-5.11, 2.666, 21.131]]}}, {"contact_face": "(110)", "contact_strains_percent": [4.3, -1.7], "area_angstrom2": 96.7, "formula": "Al24As55Ga24V94", "electron_barrier_eV": 1.15, "hole_barrier_eV": 0.59, "interface_energy_J_per_m2": 0.52, "k_mesh": [4, 2, 1], "largest_force_eV_per_angstrom": 0.084, "relaxation_settled": true, "thickest_mixed_layer_angstrom": 0.5, "contact_atoms": 94, "contact_atoms_over_3.6_angstrom_from_the_semiconductors": 46, "structure_from_the_learned_potential": {"lattice_angstrom": [[-8.029, 0.0, 0.0], [-4.015, -12.044, 0.0], [-6.014, -6.068, 37.103]], "species": ["V", "V", "V", "V", "V", "V", "V", "V", "V", "V", "V", "V", "V", "V", "V", "As", "V", "As", "As", "As", "V", "V", "As", "V", "V", "As", "V", "V", "V", "V", "As", "Al", "Al", "Al", "Al", "Al", "Al", "As", "As", "As", "As", "As", "As", "Ga", "Ga", "Ga", "Ga", "Ga", "Ga", "As", "As", "As", "As", "As", "As", "Al", "Al", "Al", "Al", "Al", "Al", "As", "As", "As", "As", "As", "As", "Ga", "Ga", "Ga", "Ga", "Ga", "Ga", "As", "As", "As", "As", "As", "As", "Al", "Al", "Al", "Al", "Al", "Al", "As", "As", "As", "As", "As", "As", "Ga", "Ga", "Ga", "Ga", "Ga", "Ga", "As", "As", "As", "As", "As", "As", "Al", "Al", "Al", "Al", "Al", "Al", "As", "As", "As", "As", "As", "As", "Ga", "Ga", "Ga", "Ga", "Ga", "Ga", "As", "V", "V", "V", "V", "As", "V", "V", "V", "As", "V", "V", "V", "As", "As", "As", "V", "V", "V", "V", "V", "V", "V", "V", "V", "V", "V", "V", "V", "V", "V", "V", "V", "V", "V", "V", "V", "V", "V", "V", "V", "V", "V", "V", "V", "V", "V", "V", "V", "V", "V", "V", "V", "V", "V", "V", "V", "V", "V", "V", "V", "V", "V", "V", "V", "V", "V", "V", "V", "V", "V", "V", "V", "V", "V", "V"], "cartesian_positions_angstrom": [[-8.472, -5.974, -14.579], [-2.073, -1.221, -14.462], [-1.316, -3.641, -14.442], [-10.534, -7.74, -14.381], [-3.314, -5.309, -14.379], [-5.098, -0.424, -14.337], [-3.975, -11.634, -14.331], [-6.963, -10.83, -14.326], [-5.515, -6.809, -14.386], [-7.687, -8.44, -14.275], [-4.19, -2.823, -14.328], [-7.161, -2.025, -14.314], [-4.741, -9.235, -14.285], [-6.312, -4.423, -14.294], [-9.829, -10.114, -14.158], [-7.127, -6.417, -12.533], [-9.618, -5.918, -12.508], [-4.015, -7.416, -12.439], [-3.496, -0.973, -12.394], [-4.601, -4.553, -12.394], [-5.643, -11.082, -12.335], [-0.802, -1.458, -12.364], [-7.976, -3.712, -12.334], [-5.773, -2.424, -12.326], [-6.221, -8.709, -12.195], [-9.217, -8.413, -12.129], [-3.391, -9.818, -12.116], [-8.342, -10.64, -12.063], [-2.484, -3.382, -12.148], [-6.548, -0.083, -12.048], [-4.477, -12.002, -10.462], [-6.151, -6.866, -10.024], [-2.18, -5.213, -9.999], [-5.937, -9.82, -9.895], [-10.07, -10.641, -9.859], [-6.113, -1.519, -9.832], [-1.885, -2.291, -9.835], [-8.137, -6.015, -8.722], [-4.142, -6.006, -8.686], [-4.005, -1.939, -8.566], [-8.012, -10.117, -8.553], [-3.936, -9.911, -8.397], [-7.976, -2.106, -8.324], [-8.106, -8.009, -7.207], [-4.084, -4.001, -7.188], [-3.972, -7.883, -7.069], [-7.982, -4.155, -7.044], [-3.979, -0.022, -7.054], [-4.01, -12.026, -7.027], [-10.016, -8.008, -5.657], [-2.043, -4.044, -5.716], [-6.058, -8.012, -5.732], [-5.993, -4.035, -5.643], [-10.01, -12.041, -5.642], [-6.014, -12.038, -5.625], [-10.037, -10.037, -4.256], [-2.007, -6.022, -4.256], [-6.022, -10.037, -4.256], [-6.022, -6.022, -4.256], [-6.022, -2.007, -4.256], [-2.007, -2.007, -4.256], [-8.029, -10.037, -2.844], [-8.029, -6.022, -2.844], [-4.015, -10.037, -2.844], [-4.015, -6.022, -2.844], [-4.015, -2.007, -2.844], [-8.029, -2.007, -2.844], [-8.029, -8.029, -1.422], [-8.029, -4.015, -1.422], [-4.015, -8.029, -1.422], [-4.015, -4.015, -1.422], [-8.029, -12.044, -1.422], [0.0, 0.0, -1.422], [-10.037, -8.029, 0.0], [-2.007, -4.015, 0.0], [-6.022, -8.029, 0.0], [-6.022, -4.015, 0.0], [-10.037, -12.044, 0.0], [-6.022, -12.044, 0.0], [-10.037, -10.037, 1.411], [-2.007, -6.022, 1.411], [-6.022, -10.037, 1.411], [-6.022, -6.022, 1.411], [-6.022, -2.007, 1.411], [-2.007, -2.007, 1.411], [-8.029, -10.037, 2.822], [-8.029, -6.022, 2.822], [-4.015, -10.037, 2.822], [-4.015, -6.022, 2.822], [-4.015, -2.007, 2.822], [-8.029, -2.007, 2.822], [-8.029, -8.029, 4.245], [-8.029, -4.015, 4.245], [-4.015, -8.029, 4.245], [-4.015, -4.015, 4.245], [-8.029, -12.044, 4.245], [0.0, 0.0, 4.245], [-10.041, -8.063, 5.646], [-2.004, -4.047, 5.699], [-6.023, -7.937, 5.622], [-6.041, -3.969, 5.681], [-10.051, -12.069, 5.744], [-5.995, -12.105, 5.653], [-5.872, -10.003, 6.863], [-2.1, -6.099, 7.077], [-6.165, -5.946, 7.09], [-10.004, -10.02, 7.117], [-1.952, -2.048, 7.144], [-6.021, -2.038, 7.212], [-7.81, -10.085, 8.253], [-4.159, -6.043, 8.468], [-8.17, -6.118, 8.534], [-4.061, -9.85, 8.488], [-3.946, -2.136, 8.596], [-8.027, -2.021, 8.722], [-3.331, -0.042, 9.788], [-7.629, -8.215, 9.849], [-4.025, -11.808, 9.957], [-8.822, -4.19, 9.929], [-4.846, -7.892, 9.944], [-3.661, -4.204, 9.996], [-9.497, -10.874, 10.552], [-6.483, -7.674, 12.09], [-2.232, -4.525, 12.128], [-4.379, -6.058, 12.122], [-0.994, -0.448, 12.249], [-6.963, -5.135, 12.172], [-8.259, -2.926, 12.221], [-8.748, -9.27, 12.249], [-5.05, -3.464, 12.268], [-9.783, -6.989, 12.232], [-11.075, -10.879, 12.378], [-3.747, -8.531, 12.301], [-8.046, -11.852, 12.313], [-2.862, -2.103, 12.457], [-5.893, -10.139, 12.441], [-6.319, -1.273, 12.478], [-3.702, -4.053, 14.229], [-8.79, -4.92, 14.222], [-5.154, -8.089, 14.245], [-6.673, -3.301, 14.252], [-8.028, -7.292, 14.226], [-2.478, -0.083, 14.321], [-10.246, -8.876, 14.29], [-9.475, -11.332, 14.34], [-5.788, -5.691, 14.322], [-4.578, -1.677, 14.405], [-3.028, -6.443, 14.352], [-7.384, -9.667, 14.395], [-4.358, -10.511, 14.461], [-1.503, -2.563, 14.453], [-7.647, -0.877, 14.501], [-9.498, -6.872, 16.366], [-3.658, -8.48, 16.415], [-5.838, -10.086, 16.455], [-8.137, -2.938, 16.469], [-2.288, -4.508, 16.416], [-4.428, -6.076, 16.439], [-6.574, -7.687, 16.385], [-8.781, -9.269, 16.428], [-10.87, -10.909, 16.486], [-1.029, -0.466, 16.506], [-3.086, -2.111, 16.478], [-5.226, -3.682, 16.4], [-7.374, -5.317, 16.355], [-7.953, -11.728, 16.423], [-6.078, -1.291, 16.486], [-2.967, -6.485, 18.527], [-5.125, -8.083, 18.552], [-7.265, -9.686, 18.512], [-1.644, -2.513, 18.57], [-3.771, -4.101, 18.574], [-5.912, -5.683, 18.521], [-8.059, -7.271, 18.511], [-10.208, -8.882, 18.536], [-4.312, -10.482, 18.545], [-2.445, -0.074, 18.551], [-4.588, -1.71, 18.546], [-6.722, -3.306, 18.562], [-8.861, -4.903, 18.543], [-9.413, -11.309, 18.553], [-7.525, -0.889, 18.573], [-4.471, -6.074, 20.65], [-6.576, -7.682, 20.626], [-8.773, -9.284, 20.61], [-3.084, -2.114, 20.667], [-5.252, -3.695, 20.726], [-7.407, -5.268, 20.634], [-9.556, -6.879, 20.635], [-3.65, -8.488, 20.681], [-5.774, -10.085, 20.614], [-7.962, -11.721, 20.571], [-6.047, -1.303, 20.636], [-8.199, -2.882, 20.692], [-2.319, -4.505, 20.736], [-10.865, -10.908, 20.679], [-0.931, -0.472, 20.622]]}, "structure_relaxed_in_r2scan": {"lattice_angstrom": [[-8.029, 0.0, 0.0], [-4.015, -12.044, 0.0], [-5.986, -6.072, 37.031]], "species": ["V", "V", "V", "V", "V", "V", "V", "V", "V", "V", "V", "V", "V", "V", "V", "As", "V", "As", "As", "As", "V", "V", "As", "V", "V", "As", "V", "V", "V", "V", "As", "Al", "Al", "Al", "Al", "Al", "Al", "As", "As", "As", "As", "As", "As", "Ga", "Ga", "Ga", "Ga", "Ga", "Ga", "As", "As", "As", "As", "As", "As", "Al", "Al", "Al", "Al", "Al", "Al", "As", "As", "As", "As", "As", "As", "Ga", "Ga", "Ga", "Ga", "Ga", "Ga", "As", "As", "As", "As", "As", "As", "Al", "Al", "Al", "Al", "Al", "Al", "As", "As", "As", "As", "As", "As", "Ga", "Ga", "Ga", "Ga", "Ga", "Ga", "As", "As", "As", "As", "As", "As", "Al", "Al", "Al", "Al", "Al", "Al", "As", "As", "As", "As", "As", "As", "Ga", "Ga", "Ga", "Ga", "Ga", "Ga", "As", "V", "V", "V", "V", "As", "V", "V", "V", "As", "V", "V", "V", "As", "As", "As", "V", "V", "V", "V", "V", "V", "V", "V", "V", "V", "V", "V", "V", "V", "V", "V", "V", "V", "V", "V", "V", "V", "V", "V", "V", "V", "V", "V", "V", "V", "V", "V", "V", "V", "V", "V", "V", "V", "V", "V", "V", "V", "V", "V", "V", "V", "V", "V", "V", "V", "V", "V", "V", "V", "V", "V", "V", "V", "V", "V"], "cartesian_positions_angstrom": [[-8.456, -6.004, -14.705], [-2.043, -1.222, -14.483], [-1.28, -3.619, -14.494], [-10.558, -7.734, -14.39], [-3.3, -5.306, -14.429], [-5.084, -0.42, -14.331], [-3.964, -11.648, -14.329], [-6.962, -10.84, -14.296], [-5.507, -6.818, -14.442], [-7.722, -8.454, -14.268], [-4.158, -2.791, -14.37], [-7.144, -2.015, -14.346], [-4.774, -9.262, -14.263], [-6.301, -4.428, -14.392], [-9.851, -10.13, -14.138], [-7.113, -6.456, -12.606], [-9.518, -5.965, -12.607], [-4.053, -7.431, -12.46], [-3.452, -1.016, -12.391], [-4.617, -4.506, -12.494], [-5.646, -11.121, -12.347], [-0.743, -1.501, -12.324], [-7.955, -3.757, -12.42], [-5.83, -2.382, -12.378], [-6.278, -8.754, -12.212], [-9.231, -8.427, -12.114], [-3.408, -9.823, -12.124], [-8.355, -10.664, -12.082], [-2.446, -3.413, -12.215], [-6.582, -0.067, -12.062], [-4.459, -11.988, -10.46], [-6.154, -6.918, -10.002], [-2.179, -5.269, -10.063], [-5.946, -9.856, -9.911], [-10.075, -10.598, -9.843], [-6.119, -1.531, -9.844], [-1.928, -2.338, -9.855], [-8.135, -6.01, -8.723], [-4.14, -6.016, -8.707], [-4.016, -1.956, -8.55], [-8.017, -10.102, -8.542], [-3.952, -9.906, -8.384], [-8.001, -2.09, -8.331], [-8.106, -7.989, -7.197], [-4.092, -4.024, -7.188], [-3.971, -7.872, -7.059], [-7.992, -4.15, -7.05], [-3.993, -0.018, -7.06], [-4.024, -12.027, -7.02], [-10.015, -8.007, -5.653], [-2.051, -4.046, -5.722], [-6.061, -8.008, -5.728], [-6.001, -4.034, -5.648], [-10.02, -12.041, -5.647], [-6.029, -12.036, -5.629], [-10.037, -10.037, -4.256], [-2.007, -6.022, -4.256], [-6.022, -10.037, -4.256], [-6.022, -6.022, -4.256], [-6.022, -2.007, -4.256], [-2.007, -2.007, -4.256], [-8.029, -10.037, -2.844], [-8.029, -6.022, -2.844], [-4.015, -10.037, -2.844], [-4.015, -6.022, -2.844], [-4.015, -2.007, -2.844], [-8.029, -2.007, -2.844], [-8.029, -8.029, -1.422], [-8.029, -4.015, -1.422], [-4.015, -8.029, -1.422], [-4.015, -4.015, -1.422], [-8.029, -12.044, -1.422], [0.0, 0.0, -1.422], [-10.037, -8.029, 0.0], [-2.007, -4.015, 0.0], [-6.022, -8.029, 0.0], [-6.022, -4.015, 0.0], [-10.037, -12.044, 0.0], [-6.022, -12.044, 0.0], [-10.037, -10.037, 1.411], [-2.007, -6.022, 1.411], [-6.022, -10.037, 1.411], [-6.022, -6.022, 1.411], [-6.022, -2.007, 1.411], [-2.007, -2.007, 1.411], [-8.029, -10.037, 2.822], [-8.029, -6.022, 2.822], [-4.015, -10.037, 2.822], [-4.015, -6.022, 2.822], [-4.015, -2.007, 2.822], [-8.029, -2.007, 2.822], [-8.029, -8.029, 4.245], [-8.029, -4.015, 4.245], [-4.015, -8.029, 4.245], [-4.015, -4.015, 4.245], [-8.029, -12.044, 4.245], [0.0, 0.0, 4.245], [-10.04, -8.052, 5.641], [-2.008, -4.038, 5.693], [-6.021, -7.937, 5.626], [-6.04, -3.962, 5.677], [-10.05, -12.061, 5.732], [-5.999, -12.103, 5.653], [-5.881, -10.003, 6.884], [-2.084, -6.088, 7.083], [-6.15, -5.94, 7.098], [-10.0, -10.013, 7.107], [-1.959, -2.044, 7.149], [-6.032, -2.024, 7.204], [-7.822, -10.047, 8.282], [-4.139, -6.04, 8.474], [-8.157, -6.1, 8.54], [-4.043, -9.854, 8.488], [-3.969, -2.102, 8.596], [-8.031, -2.029, 8.714], [-3.388, -0.002, 9.799], [-7.62, -8.163, 9.885], [-4.018, -11.82, 9.936], [-8.782, -4.194, 9.968], [-4.859, -7.9, 9.924], [-3.598, -4.171, 9.964], [-9.508, -10.844, 10.616], [-6.403, -7.687, 12.098], [-2.296, -4.5, 12.136], [-4.378, -6.062, 12.094], [-0.998, -0.434, 12.236], [-6.859, -5.12, 12.087], [-8.318, -2.948, 12.289], [-8.651, -9.232, 12.287], [-5.022, -3.421, 12.3], [-9.853, -6.998, 12.236], [-11.086, -10.939, 12.429], [-3.862, -8.579, 12.349], [-8.078, -11.844, 12.372], [-2.854, -2.065, 12.467], [-5.976, -10.175, 12.429], [-6.34, -1.293, 12.533], [-3.701, -4.061, 14.244], [-8.766, -4.972, 14.142], [-5.174, -8.095, 14.29], [-6.666, -3.322, 14.238], [-8.058, -7.33, 14.249], [-2.484, -0.072, 14.327], [-10.257, -8.88, 14.299], [-9.498, -11.328, 14.382], [-5.784, -5.697, 14.289], [-4.576, -1.685, 14.446], [-3.068, -6.474, 14.344], [-7.402, -9.652, 14.423], [-4.403, -10.506, 14.479], [-1.513, -2.59, 14.465], [-7.642, -0.903, 14.595], [-9.528, -6.848, 16.347], [-3.645, -8.463, 16.375], [-5.873, -10.062, 16.467], [-8.139, -2.986, 16.444], [-2.27, -4.526, 16.365], [-4.428, -6.063, 16.408], [-6.6, -7.646, 16.36], [-8.802, -9.234, 16.432], [-10.88, -10.915, 16.495], [-1.043, -0.505, 16.516], [-3.08, -2.15, 16.502], [-5.218, -3.708, 16.353], [-7.348, -5.345, 16.303], [-7.969, -11.73, 16.406], [-6.068, -1.341, 16.518], [-2.94, -6.466, 18.474], [-5.124, -8.045, 18.506], [-7.255, -9.659, 18.483], [-1.631, -2.593, 18.541], [-3.753, -4.125, 18.543], [-5.896, -5.675, 18.472], [-8.05, -7.241, 18.458], [-10.2, -8.843, 18.485], [-4.308, -10.466, 18.496], [-2.426, -0.112, 18.486], [-4.59, -1.77, 18.515], [-6.71, -3.362, 18.511], [-8.84, -4.912, 18.488], [-9.382, -11.319, 18.522], [-7.534, -0.94, 18.538], [-4.445, -6.077, 20.617], [-6.54, -7.65, 20.567], [-8.759, -9.237, 20.534], [-3.079, -2.167, 20.615], [-5.254, -3.732, 20.693], [-7.364, -5.28, 20.603], [-9.53, -6.842, 20.561], [-3.603, -8.46, 20.586], [-5.72, -10.086, 20.495], [-7.962, -11.741, 20.469], [-6.04, -1.34, 20.556], [-8.193, -2.931, 20.645], [-2.311, -4.533, 20.719], [-10.827, -10.91, 20.58], [-0.876, -0.522, 20.532]]}}, {"contact_face": "(100)", "contact_strains_percent": [0.3, 0.3], "area_angstrom2": 80.6, "formula": "Al20As47Ga20V80", "electron_barrier_eV": 0.97, "hole_barrier_eV": 0.77, "interface_energy_J_per_m2": 0.54, "rough_electron_barriers_at_the_semiconductors_upper_and_lower_faces_from_the_field_in_its_middle_eV": [1.14, 0.8], "k_mesh": [4, 4, 1], "largest_force_eV_per_angstrom": 0.068, "relaxation_settled": true, "thickest_mixed_layer_angstrom": 1.6, "contact_atoms": 80, "contact_atoms_over_3.6_angstrom_from_the_semiconductors": 43, "structure_from_the_learned_potential": {"lattice_angstrom": [[4.015, 8.029, 0.0], [-8.029, 4.015, 0.0], [-1.054, 1.308, 37.274]], "species": ["V", "V", "V", "V", "V", "V", "V", "V", "V", "V", "V", "V", "V", "V", "V", "V", "V", "V", "As", "As", "V", "V", "V", "V", "As", "V", "V", "As", "V", "V", "As", "Al", "Al", "Al", "Al", "Al", "As", "As", "As", "As", "As", "Ga", "Ga", "Ga", "Ga", "Ga", "As", "As", "As", "As", "As", "Al", "Al", "Al", "Al", "Al", "As", "As", "As", "As", "As", "Ga", "Ga", "Ga", "Ga", "Ga", "As", "As", "As", "As", "As", "Al", "Al", "Al", "Al", "Al", "As", "As", "As", "As", "As", "Ga", "Ga", "Ga", "Ga", "Ga", "As", "As", "As", "As", "As", "Al", "Al", "Al", "Al", "Al", "As", "As", "As", "As", "As", "Ga", "Ga", "Ga", "Ga", "Ga", "As", "As", "As", "As", "As", "As", "As", "V", "V", "V", "V", "V", "V", "V", "V", "V", "V", "V", "V", "V", "V", "V", "V", "V", "V", "V", "V", "V", "V", "V", "V", "V", "V", "V", "V", "V", "V", "V", "V", "V", "V", "V", "V", "V", "V", "V", "V", "V", "V", "V", "V", "V", "V", "V", "V", "V", "V", "V", "V", "V", "V"], "cartesian_positions_angstrom": [[1.942, 5.255, -15.388], [3.279, 7.872, -15.386], [0.63, 2.574, -15.348], [-0.759, 6.573, -15.287], [0.611, 9.254, -15.276], [-2.03, 10.581, -15.288], [-4.678, 5.234, -15.278], [-2.047, 3.891, -15.285], [-3.395, 7.872, -15.272], [-6.789, 4.612, -14.016], [-1.35, 1.846, -13.928], [1.207, 7.346, -13.885], [-4.033, 9.879, -13.884], [-0.045, 4.564, -13.817], [-5.488, 7.295, -13.818], [-1.41, 8.663, -13.742], [-4.011, 3.219, -13.714], [-2.733, 5.855, -13.668], [-4.895, 5.232, -12.526], [3.342, 7.878, -12.513], [1.876, 5.429, -12.513], [-0.729, 6.656, -12.351], [-3.521, 7.89, -12.316], [0.614, 2.536, -12.317], [-1.88, 3.628, -12.234], [0.705, 9.329, -12.266], [-2.172, 10.915, -12.229], [-1.533, 8.736, -11.133], [-4.199, 9.882, -10.965], [0.028, 4.845, -10.916], [-5.657, 7.77, -10.886], [1.359, 7.212, -10.668], [-2.212, 6.199, -10.195], [-5.987, 5.293, -9.994], [-2.142, 1.792, -9.916], [-1.981, 10.642, -9.513], [-0.005, 1.969, -8.682], [-0.104, 6.079, -8.675], [-4.038, 5.94, -8.559], [-4.165, 10.058, -8.501], [-3.948, 2.125, -8.308], [0.042, 4.031, -7.21], [-4.038, 8.008, -7.146], [-0.045, 0.029, -7.104], [-0.033, 8.036, -7.094], [-3.932, 4.099, -6.937], [-6.04, 4.036, -5.664], [2.001, 4.004, -5.709], [1.98, 8.022, -5.668], [-1.894, 4.026, -5.645], [-2.042, 8.012, -5.689], [-2.007, 10.037, -4.256], [-6.022, 6.022, -4.256], [2.007, 6.022, -4.256], [-2.007, 2.007, -4.256], [-2.007, 6.022, -4.256], [0.0, 10.037, -2.844], [-4.015, 6.022, -2.844], [-4.015, 10.037, -2.844], [0.0, 2.007, -2.844], [0.0, 6.022, -2.844], [-4.015, 4.015, -1.422], [-4.015, 8.029, -1.422], [0.0, 0.0, -1.422], [0.0, 4.015, -1.422], [0.0, 8.029, -1.422], [-6.022, 4.015, 0.0], [2.007, 4.015, 0.0], [2.007, 8.029, 0.0], [-2.007, 4.015, 0.0], [-2.007, 8.029, 0.0], [-2.007, 10.037, 1.411], [-6.022, 6.022, 1.411], [2.007, 6.022, 1.411], [-2.007, 2.007, 1.411], [-2.007, 6.022, 1.411], [0.0, 10.037, 2.822], [-4.015, 6.022, 2.822], [-4.015, 10.037, 2.822], [0.0, 2.007, 2.822], [0.0, 6.022, 2.822], [-4.015, 4.015, 4.245], [-4.015, 8.029, 4.245], [0.0, 0.0, 4.245], [0.0, 4.015, 4.245], [0.0, 8.029, 4.245], [-6.032, 4.063, 5.686], [1.992, 3.933, 5.655], [2.023, 8.017, 5.712], [-1.995, 4.067, 5.672], [-2.005, 8.022, 5.632], [-2.098, 10.04, 6.977], [1.871, 5.913, 7.06], [-1.958, 2.071, 7.087], [-1.91, 6.079, 7.116], [-5.992, 6.016, 7.208], [-4.085, 2.049, 8.315], [-4.074, 9.805, 8.383], [-3.912, 6.148, 8.604], [-0.035, 5.763, 8.602], [0.038, 2.029, 8.675], [3.083, 7.863, 9.196], [0.618, 7.973, 9.287], [-3.825, 3.989, 9.707], [-4.093, 8.127, 10.235], [0.262, 1.934, 11.264], [1.574, 4.333, 11.649], [-2.374, 3.219, 11.679], [-5.183, 4.664, 11.708], [2.953, 7.183, 11.723], [-2.427, 9.823, 11.736], [0.23, 8.474, 11.74], [-1.212, 5.876, 11.795], [-4.424, 9.044, 12.871], [0.925, 6.433, 12.899], [-4.435, 2.521, 12.928], [-7.126, 3.857, 12.946], [-1.738, 1.184, 12.962], [-1.825, 7.834, 13.025], [-0.44, 3.853, 13.012], [-3.175, 5.264, 13.066], [-5.764, 6.52, 13.134], [-2.437, 9.85, 14.405], [2.925, 7.154, 14.397], [0.252, 8.505, 14.405], [1.58, 4.499, 14.426], [0.231, 1.822, 14.407], [-2.452, 3.176, 14.418], [-5.124, 4.486, 14.462], [-1.104, 5.841, 14.467], [-3.782, 7.182, 14.494], [0.928, 6.506, 15.898], [-4.44, 9.18, 15.917], [-4.434, 2.487, 15.915], [-7.128, 3.82, 15.912], [-1.768, 1.149, 15.898], [-1.748, 7.852, 15.935], [-0.44, 3.821, 15.942], [-3.115, 5.16, 15.972], [-5.799, 6.498, 15.966], [-1.092, 5.842, 17.456], [1.586, 4.507, 17.448], [-3.77, 7.183, 17.484], [-2.44, 3.161, 17.451], [0.24, 1.815, 17.447], [-5.113, 4.489, 17.469], [0.246, 8.516, 17.437], [2.924, 7.167, 17.428], [-2.435, 9.855, 17.452], [-3.107, 5.18, 18.964], [-0.421, 3.841, 18.921], [-5.768, 6.512, 18.96], [-4.448, 2.505, 18.948], [-1.764, 1.159, 18.898], [-7.109, 3.83, 18.941], [-1.772, 7.858, 18.958], [0.913, 6.513, 18.93], [-4.438, 9.187, 18.962], [-5.101, 4.521, 20.491], [-2.433, 3.18, 20.428], [0.254, 1.83, 20.418], [-2.444, 9.882, 20.469], [0.229, 8.549, 20.418], [2.934, 7.194, 20.426], [-3.776, 7.184, 20.52], [-1.116, 5.852, 20.442], [1.587, 4.506, 20.433]]}, "structure_relaxed_in_r2scan": {"lattice_angstrom": [[4.015, 8.029, 0.0], [-8.029, 4.015, 0.0], [-1.07, 1.284, 37.066]], "species": ["V", "V", "V", "V", "V", "V", "V", "V", "V", "V", "V", "V", "V", "V", "V", "V", "V", "V", "As", "As", "V", "V", "V", "V", "As", "V", "V", "As", "V", "V", "As", "Al", "Al", "Al", "Al", "Al", "As", "As", "As", "As", "As", "Ga", "Ga", "Ga", "Ga", "Ga", "As", "As", "As", "As", "As", "Al", "Al", "Al", "Al", "Al", "As", "As", "As", "As", "As", "Ga", "Ga", "Ga", "Ga", "Ga", "As", "As", "As", "As", "As", "Al", "Al", "Al", "Al", "Al", "As", "As", "As", "As", "As", "Ga", "Ga", "Ga", "Ga", "Ga", "As", "As", "As", "As", "As", "Al", "Al", "Al", "Al", "Al", "As", "As", "As", "As", "As", "Ga", "Ga", "Ga", "Ga", "Ga", "As", "As", "As", "As", "As", "As", "As", "V", "V", "V", "V", "V", "V", "V", "V", "V", "V", "V", "V", "V", "V", "V", "V", "V", "V", "V", "V", "V", "V", "V", "V", "V", "V", "V", "V", "V", "V", "V", "V", "V", "V", "V", "V", "V", "V", "V", "V", "V", "V", "V", "V", "V", "V", "V", "V", "V", "V", "V", "V", "V", "V"], "cartesian_positions_angstrom": [[1.95, 5.242, -15.35], [3.297, 7.873, -15.366], [0.651, 2.572, -15.351], [-0.738, 6.573, -15.22], [0.614, 9.251, -15.254], [-2.02, 10.57, -15.295], [-4.686, 5.235, -15.252], [-2.042, 3.89, -15.256], [-3.378, 7.886, -15.241], [-6.786, 4.625, -14.002], [-1.35, 1.862, -13.927], [1.224, 7.327, -13.891], [-4.032, 9.896, -13.91], [-0.068, 4.554, -13.782], [-5.47, 7.293, -13.82], [-1.394, 8.657, -13.746], [-3.993, 3.212, -13.691], [-2.683, 5.837, -13.616], [-4.87, 5.228, -12.526], [3.344, 7.868, -12.515], [1.896, 5.428, -12.487], [-0.701, 6.703, -12.325], [-3.496, 7.875, -12.318], [0.618, 2.56, -12.302], [-1.885, 3.53, -12.115], [0.724, 9.306, -12.288], [-2.154, 10.925, -12.25], [-1.516, 8.774, -11.134], [-4.159, 9.852, -10.985], [-0.004, 4.851, -10.954], [-5.633, 7.76, -10.872], [1.41, 7.204, -10.653], [-2.168, 6.254, -10.148], [-6.003, 5.323, -9.977], [-2.141, 1.797, -9.91], [-1.988, 10.66, -9.507], [-0.025, 1.952, -8.645], [-0.06, 6.046, -8.668], [-4.035, 5.938, -8.549], [-4.186, 10.064, -8.497], [-3.962, 2.13, -8.301], [0.058, 4.018, -7.201], [-4.043, 8.016, -7.155], [-0.053, 0.018, -7.086], [-0.053, 8.034, -7.092], [-3.922, 4.099, -6.922], [-6.041, 4.034, -5.661], [2.01, 4.004, -5.699], [1.966, 8.02, -5.667], [-1.886, 4.026, -5.64], [-2.052, 8.012, -5.689], [-2.007, 10.037, -4.256], [-6.022, 6.022, -4.256], [2.007, 6.022, -4.256], [-2.007, 2.007, -4.256], [-2.007, 6.022, -4.256], [0.0, 10.037, -2.844], [-4.015, 6.022, -2.844], [-4.015, 10.037, -2.844], [0.0, 2.007, -2.844], [0.0, 6.022, -2.844], [-4.015, 4.015, -1.422], [-4.015, 8.029, -1.422], [0.0, 0.0, -1.422], [0.0, 4.015, -1.422], [0.0, 8.029, -1.422], [-6.022, 4.015, 0.0], [2.007, 4.015, 0.0], [2.007, 8.029, 0.0], [-2.007, 4.015, 0.0], [-2.007, 8.029, 0.0], [-2.007, 10.037, 1.411], [-6.022, 6.022, 1.411], [2.007, 6.022, 1.411], [-2.007, 2.007, 1.411], [-2.007, 6.022, 1.411], [0.0, 10.037, 2.822], [-4.015, 6.022, 2.822], [-4.015, 10.037, 2.822], [0.0, 2.007, 2.822], [0.0, 6.022, 2.822], [-4.015, 4.015, 4.245], [-4.015, 8.029, 4.245], [0.0, 0.0, 4.245], [0.0, 4.015, 4.245], [0.0, 8.029, 4.245], [-6.034, 4.073, 5.676], [1.994, 3.928, 5.657], [2.024, 8.028, 5.708], [-1.999, 4.066, 5.665], [-2.005, 8.027, 5.623], [-2.098, 10.048, 6.966], [1.874, 5.915, 7.054], [-1.944, 2.085, 7.108], [-1.895, 6.082, 7.101], [-6.01, 6.008, 7.229], [-4.095, 2.054, 8.308], [-4.067, 9.804, 8.38], [-3.899, 6.153, 8.578], [-0.033, 5.755, 8.579], [0.04, 2.039, 8.727], [3.106, 7.867, 9.198], [0.627, 7.963, 9.248], [-3.778, 3.994, 9.685], [-4.121, 8.085, 10.219], [0.309, 1.979, 11.316], [1.557, 4.392, 11.512], [-2.342, 3.206, 11.601], [-5.172, 4.672, 11.636], [2.948, 7.205, 11.672], [-2.43, 9.803, 11.608], [0.235, 8.481, 11.677], [-1.225, 5.89, 11.712], [-4.434, 9.09, 12.877], [0.914, 6.454, 12.894], [-4.431, 2.516, 12.902], [-7.1, 3.826, 12.909], [-1.753, 1.177, 12.949], [-1.826, 7.842, 13.004], [-0.439, 3.891, 13.007], [-3.162, 5.252, 13.056], [-5.685, 6.57, 13.045], [-2.435, 9.847, 14.348], [2.943, 7.179, 14.347], [0.263, 8.508, 14.372], [1.587, 4.502, 14.353], [0.243, 1.824, 14.318], [-2.432, 3.168, 14.358], [-5.122, 4.508, 14.372], [-1.099, 5.843, 14.418], [-3.771, 7.2, 14.452], [0.934, 6.506, 15.824], [-4.44, 9.21, 15.844], [-4.426, 2.484, 15.831], [-7.11, 3.83, 15.81], [-1.761, 1.155, 15.806], [-1.733, 7.867, 15.873], [-0.428, 3.819, 15.841], [-3.097, 5.151, 15.88], [-5.799, 6.504, 15.846], [-1.087, 5.84, 17.354], [1.593, 4.497, 17.345], [-3.769, 7.17, 17.43], [-2.437, 3.148, 17.334], [0.253, 1.811, 17.325], [-5.101, 4.491, 17.372], [0.252, 8.514, 17.333], [2.934, 7.17, 17.305], [-2.423, 9.858, 17.349], [-3.098, 5.154, 18.839], [-0.423, 3.828, 18.764], [-5.772, 6.494, 18.833], [-4.447, 2.492, 18.808], [-1.748, 1.149, 18.736], [-7.106, 3.82, 18.795], [-1.774, 7.842, 18.845], [0.904, 6.485, 18.789], [-4.434, 9.181, 18.834], [-5.107, 4.49, 20.336], [-2.439, 3.162, 20.25], [0.261, 1.822, 20.238], [-2.444, 9.846, 20.316], [0.22, 8.513, 20.264], [2.918, 7.163, 20.267], [-3.779, 7.175, 20.392], [-1.113, 5.834, 20.308], [1.592, 4.493, 20.26]]}}], "notes_on_the_results": {"notes": ["in cells 1, 2, 3 and 4 the two interfaces together are rich in the semiconductor's anions, as the search could choose among a face's endings and add atoms; a real contact with fewer to draw on could have another barrier", "in 1 of its 4 cells the two crystals have mixed, so the interface isn't abrupt: the barrier there is that of the mixed layer found, and not of the contact's own crystal and face, and the interface energy includes the heat of that reaction, as far as this thin cell and short search let it go", "the search could add or remove atoms at the chemical potentials given, as if from a reservoir, and the interface energy includes what that gained; had the two crystals been their only source, with pure elements left over or the alloy's proportions shifted, the same cells would give 0.72 J/m², or less if those elements reacted in turn", "along (001) this ordered alloy is a stack of pure planes, and the search tried only three of each face's four endings, so which parent compound's layer meets the contact, and a surplus of up to a plane, may come from that limit or from only a slight preference"]}, "run_times": ["structure search with the learned potential PET-MAD, 8 runs (103 to 197 atoms): 317 to 1,028 s each on 16 vCPUs (AMD EPYC, Intel Xeon).", "r²SCAN relaxation in our DFT code, 3 runs (103 to 167 atoms): 126 to 655 s each on 16 vCPUs (AMD EPYC, Intel Xeon).", "r²SCAN single point in our DFT code (128 atoms): 641 s on 16 vCPUs (AMD EPYC).", "r²SCAN single point in our DFT code (103 atoms): 154 s on 16 vCPUs (AMD EPYC).", "r²SCAN relaxation in our DFT code (197 atoms): 984 s on 60 vCPUs (AMD EPYC).", "r²SCAN single point in our DFT code, 2 runs (167 to 197 atoms): 134 to 259 s each on 60 vCPUs (AMD EPYC)."]}